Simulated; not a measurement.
{"formula": "TiW2", "space_group": "I4/mmm", "property": "plasma frequency and Fermi velocity", "method": {"name": "r²SCAN", "program": "The DFT code and BoltzTraP2 26.3.1", "known_error": "In our tests on 28 metals, its plasma frequencies missed the measured ones by 13% in the median and were mostly too high, most of all in the magnets Fe and FeSn, at 1.7 and 2.6 times the measured."}, "notes": ["BoltzTraP2 interpolated the bands from 387 irreducible k-points. The sums over the Fermi surface are at 300 K, without spin–orbit coupling. The plasma frequency is Drude's, unscreened. All electrons are taken to have one mean free path λ, which isn't calculated. Correlations that make electrons heavier are left out."], "caution": "The crystal's structure or ground state is in some doubt; see the notes after the results.", "structure": {"cell": {"a": 3.161, "c": 9.565}, "sites": [["Ti", "2a", 0, 0, 0], ["W", "4e", 0, 0, 0.3269]], "relaxed_in": "r²SCAN", "starting_structure": "a calculated one from the Alexandria database"}, "values": {"plasma_frequency_eV": 6.05, "rms_fermi_velocity_1e5_m_per_s": 4.81, "resistivity_times_mean_free_path_1e-16_ohm_m2": 7.09, "lowest_plasma_frequency_eV": 4.2, "highest_plasma_frequency_eV": 6.78, "resistivity_times_mean_free_path_along_best_axis_1e-16_ohm_m2": 5.71, "resistivity_times_mean_free_path_along_worst_axis_1e-16_ohm_m2": 13.7}, "ground_state": {"method": "r²SCAN", "program": "dft", "energy_above_hull_meV_per_atom": 43, "magnetic_order": "none"}, "notes_on_the_results": {"notes": ["The plasma frequency is 6.78 eV in the ab plane and 4.20 along c, with a root mean square of 6.05. On their own k-mesh, these sums have 0.97 states per eV and atom at the Fermi level.", "The resistivity times λ is 5.71 × 10⁻¹⁶ Ω m² in the ab plane and 13.7 along c, with a harmonic mean of 7.09.", "The remaining notes are on the crystal's structure and ground state.", "Another structure of this formula, one built by analogy with a form of Ti₂W₃Mo, in space group P-3m1, lies 33 meV per atom below the crystal."]}, "run_times": {"this_property": ["r²SCAN single point with band energies, 3 runs (3 atoms, 972 k-points): from 7 s (bands at 161 k-points) to 18 s (bands at 320 k-points) on 4 vCPUs (Intel Xeon), summing to 33 s.", "BoltzTraP2, band interpolation and Boltzmann transport, 2 runs (3 atoms, 5 bands): 6 s (161 irreducible k-points) and 6 s (387 irreducible k-points) on 4 vCPUs (AMD EPYC).", "Together these used 3.0 vCPU-minutes."]}}